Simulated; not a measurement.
{"formula": "K(H2)(SH)", "space_group": "Pmc2_1", "property": "relaxed structure and formation energy", "method": {"name": "r²SCAN+rVV10", "program": "dft", "known_error": "On layered crystals in our tests, it missed measured formation enthalpies by 0.08 eV per atom and volumes by 1.9% on average. Its competing phases and elements may have used any of our builds. Put on one zero, their energies agreed within 0.13 meV per atom in nine of ten, but about one magnetic run in fifty ended in another state."}, "notes": ["The hull is built from a list of measured and predicted phases of these elements, in the same method. Most of those were relaxed by a learned potential and then loosely by DFT, which in a few left the potential's cell as it was.", "The formation energy leaves out zero-point energy, which matters with so much hydrogen.", "A label such as H1 counts that element's sites, in the structure's order.", "The formation energy is relative to bcc K, H₂ molecules and orthorhombic S₈.", "Our list of phases has no other structure of this formula, so none was compared.", "The gap in r²SCAN+rVV10 is typically 20 to 30% too narrow, by our tests."], "values": {"formation_energy_eV_per_atom": -0.51, "energy_above_hull_meV_per_atom": 43, "cohesive_energy_eV_per_atom": 2.71, "band_gap_eV": 4.08, "gap_is_direct": false, "least_direct_gap_eV": 4.37, "density_g_per_cm3": 1.27, "volume_Å3_per_atom": 19.33, "magnetic_order": "none", "dimensions_of_bonding": 2, "is_polar": true, "nearest_neighbours_Å": {"H–H": 0.75, "H–S": 1.36, "K–H": 3.0}, "neighbours": {"K": "6 H (2 at 3.00, 2 at 3.05 and 2 at 3.06 Å) and 6 S (4 at 3.21 and 2 at 3.89 Å)", "H1": "1 S at 1.36 Å, facing 1 S at 2.56 Å (S–H···S 168°)", "H2": "1 H at 0.75 Å and 2 K at 3.00 Å", "H3": "1 H at 0.75 Å", "S": "1 H at 1.36 Å and 6 K (4 at 3.21 and 2 at 3.89 Å)"}, "lowest_mixture_of_other_formulas": [{"formula": "KSH", "space_group": "P2_1/m", "share_of_atoms": 0.6, "formation_energy_eV_per_atom": -0.92, "structure_is_from": "the Materials Project"}, {"formula": "H2", "space_group": "I4/mmm", "share_of_atoms": 0.4, "formation_energy_eV_per_atom": -0.004, "structure_is_from": "the Materials Project"}], "energy_above_that_mixture_meV_per_atom": 43}, "structure": {"cell": {"a": 4.407, "b": 9.395, "c": 4.668}, "sites": [["K", "2a", 0, 0.1758, 0], ["H", "2b", 0.5, 0.0398, 0.3588], ["H", "2b", 0.5, 0.3898, 0.0761], ["H", "2b", 0.5, 0.4367, 0.9464], ["S", "2b", 0.5, 0.166, 0.5]], "relaxed_in": "r²SCAN+rVV10", "before_relaxation": {"source": "a calculated one from the Alexandria database", "space_group": "Pmc2_1", "cell": {"a": 4.526, "b": 10.81, "c": 4.608}, "sites": [["K", "2a", 0, 0.1713, 0], ["H", "2b", 0.5, 0.0435, 0.3828], ["H", "2b", 0.5, 0.3819, 0.1137], ["H", "2b", 0.5, 0.432, 0.9994], ["S", "2b", 0.5, 0.1587, 0.5005]]}}, "notes_on_the_results": {"notes": ["DFT reaches this structure both by itself and after a learned potential has taken the relaxation's first steps. No distortion of lower symmetry was looked for, except any that an order of spins or orbitals brings, so the crystal may be unstable against one.", "The strongest bonds, judged by their lengths, form layers, and the shortest contact between those is H–H at 2.38 Å. Between atoms other than H it is K–S at 3.89 Å.", "No moments survive from a start with parallel spins.", "The band gap is indirect, from Γ to the zone-boundary point k = (0.5, 0.5, 0). The least direct gap lies at Γ. Here k is in the reciprocal axes of the conventional cell."]}, "run_times": {"relaxation_and_ground_state": ["The learned potential PET-MAD, first guess at the structure, which DFT may not use (10 atoms): 11 s on 4 vCPUs (AMD EPYC).", "r²SCAN+rVV10 single point, 2 runs (10 atoms, 48 k-points, spin-polarised): 6 to 15 s each on 4 vCPUs.", "r²SCAN+rVV10 relaxation, 5 runs (10 atoms): from 10 s (36 k-points, 2 steps) to 38 s (48 k-points, 12 steps) on 4 vCPUs (Intel Xeon), summing to 1.8 min.", "r²SCAN+rVV10 relaxation (10 atoms, 196 k-points, 2 steps): 4 s on 16 vCPUs (AMD EPYC).", "r²SCAN+rVV10 single point with band energies (10 atoms, 48 k-points, bands at 95 k-points): 6 s on 16 vCPUs (Intel Xeon).", "r²SCAN+rVV10 single point with band energies, 2 runs (10 atoms, 48 k-points): 9 s (bands at 15 k-points) and 10 s (bands at 7 k-points) on 4 vCPUs (Intel Xeon).", "Together these used 13 vCPU-minutes."]}}